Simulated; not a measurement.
{"formula": "CuAl2", "space_group": "I4/mmm", "property": "plasma frequency and Fermi velocity", "method": {"name": "r²SCAN", "program": "The DFT code and BoltzTraP2 26.3.1", "known_error": "In our tests on 28 metals, its plasma frequencies missed the measured ones by 13% in the median and were mostly too high, most of all in the magnets Fe and FeSn, at 1.7 and 2.6 times the measured."}, "notes": ["BoltzTraP2 interpolated the bands from 387 irreducible k-points. The sums over the Fermi surface are at 300 K, without spin–orbit coupling. The plasma frequency is Drude's, unscreened. All electrons are taken to have one mean free path λ, which isn't calculated. Correlations that make electrons heavier are left out."], "structure": {"cell": {"a": 2.756, "c": 11.219}, "sites": [["Cu", "2a", 0, 0, 0], ["Al", "4e", 0, 0, 0.3455]], "relaxed_in": "r²SCAN", "starting_structure": "a calculated one from the Alexandria database"}, "values": {"plasma_frequency_eV": 10.07, "rms_fermi_velocity_1e5_m_per_s": 12.8, "resistivity_times_mean_free_path_1e-16_ohm_m2": 6.43, "lowest_plasma_frequency_eV": 9.87, "highest_plasma_frequency_eV": 10.45, "resistivity_times_mean_free_path_along_best_axis_1e-16_ohm_m2": 5.84, "resistivity_times_mean_free_path_along_worst_axis_1e-16_ohm_m2": 6.77}, "ground_state": {"method": "r²SCAN", "program": "dft", "energy_above_hull_meV_per_atom": 123, "magnetic_order": "none"}, "notes_on_the_results": {"notes": ["The plasma frequency is 9.87 eV in the ab plane and 10.45 along c, with a root mean square of 10.07. On their own k-mesh, these sums have 0.34 states per eV and atom at the Fermi level.", "The resistivity times λ is 6.77 × 10⁻¹⁶ Ω m² in the ab plane and 5.84 along c, with a harmonic mean of 6.43.", "The remaining notes are on the crystal's structure and ground state.", "The crystal lies 123 meV per atom above another structure of this formula, one from the Materials Project in space group Fm-3m."]}, "run_times": {"this_property": ["r²SCAN single point with band energies, 3 runs (3 atoms, 1,125 k-points): from 5 s (bands at 161 k-points) to 9 s (bands at 320 k-points) on 4 vCPUs (Intel Xeon), summing to 21 s.", "BoltzTraP2, band interpolation and Boltzmann transport, 2 runs (3 atoms, 3 bands): 4 s (161 irreducible k-points) and 5 s (387 irreducible k-points) on 4 vCPUs (AMD EPYC).", "Together these used 2.0 vCPU-minutes."]}}